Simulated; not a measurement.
{"formula": "Mn3NiAs4", "space_group": "P2/m", "property": "electric field gradients and quadrupole couplings", "method": {"name": "r²SCAN", "program": "our DFT code", "known_error": "In our tests on 74 crystals, none a known magnet or with a U, 83 quadrupole couplings lay typically 10% from the measured ones, but small ones can be far off, and in four salts with nearly degenerate d orbitals Fe's Mössbauer splittings were mostly 1.6 to 3 times too large."}, "notes": ["The gradients are for atoms at rest. Vzz is the tensor's principal value of largest size. A coupling is the size of eQVzz/h, for the isotope's tabulated quadrupole moment Q (Stone, IAEA, INDC(NDS)-0833, 2021). A site's number counts its element's sites in the structure's order.", "The gradient at Ni is less sure than the known error says. In our repeats of gradients over 0.3 × 10²¹ V/m² that passed our other checks, our DFT code's and VASP's sizes differed by over a quarter at 17 of 48 sites of Ni and 12 of 44 of Ir, against 4% of all others.", "The gradients are those of the magnetic state, whose order, uneven filling of the orbitals or slight distortion can give a site a gradient or an asymmetry that the structure's symmetry forbids. Where it makes a site's atoms differ, the largest is given. An NQR line leaves out the hyperfine field of that order, which would split it.", "The remaining notes are on the crystal's structure and ground state.", "r²SCAN can give a metal moments that are too large, or that the real one lacks, and can choose the wrong order.", "r²SCAN's large moments on Mn made several metals' volumes over 5% too large in our tests."], "caution": "Some of these results are doubtful; see the notes after them.", "structure": {"cell": {"a": 5.549, "b": 3.669, "c": 6.358, "beta": 90.31}, "sites": [["Mn", "1a", 0, 0, 0], ["Mn", "1d", 0.5, 0, 0], ["Mn", "1f", 0, 0.5, 0.5], ["Ni", "1h", 0.5, 0.5, 0.5], ["As", "2m", 0.2657, 0, 0.6623], ["As", "2n", 0.2588, 0.5, 0.1722]], "relaxed_in": "r²SCAN", "starting_structure": "a guess, made by putting other elements into another crystal's structure, and relaxing or resizing it with learned potentials"}, "values": {"sites": {"Mn1": {"Vzz_1e21_V_per_m2": -3.33, "asymmetry": 0.23, "isotope": "55Mn", "quadrupole_coupling_size_MHz": 26.6, "highest_NQR_line_MHz": 7.9}, "Mn2": {"Vzz_1e21_V_per_m2": -3.11, "asymmetry": 0.53, "isotope": "55Mn", "quadrupole_coupling_size_MHz": 24.8, "highest_NQR_line_MHz": 7.1}, "Mn3": {"Vzz_1e21_V_per_m2": -2.57, "asymmetry": 0.4, "isotope": "55Mn", "quadrupole_coupling_size_MHz": 20.5, "highest_NQR_line_MHz": 5.98}, "Ni": {"Vzz_1e21_V_per_m2": 1.28, "asymmetry": 0.38, "isotope": "61Ni", "quadrupole_coupling_size_MHz": 5.01, "highest_NQR_line_MHz": 2.56}, "As1": {"Vzz_1e21_V_per_m2": 3.31, "asymmetry": 0.6, "Vzz_axis": "at 50° to its shortest bond (to Ni)", "isotope": "75As", "quadrupole_coupling_size_MHz": 24.9, "highest_NQR_line_MHz": 13.2}, "As2": {"Vzz_1e21_V_per_m2": 2.88, "asymmetry": 0.32, "Vzz_axis": "at 25° to its shortest bond (to Ni)", "isotope": "75As", "quadrupole_coupling_size_MHz": 21.7, "highest_NQR_line_MHz": 11.0}}}, "ground_state": {"method": "r²SCAN", "program": "our DFT code", "energy_above_hull_meV_per_atom": 53, "magnetic_order": "ferrimagnetic", "kind_of_order_is_decided_in_this_method": false}, "notes_on_the_results": {"notes": ["By Löwdin's projections, As1's p orbital along the axis of Vzz holds 1.28 electrons, and the two across it 1.30 each on average; As2's p orbital along the axis of Vzz holds 1.29 electrons, and the two across it 1.31 each on average. These counts move charge from anions to cations, so they compare only between sites with like neighbours, and to about 0.03 electron. In our tests an imbalance of under 0.2 electron followed the gradient poorly.", "At Mn1, Mn2, Mn3 and Ni, a coarser mesh of k-points may change the gradient by up to a quarter, or by 0.04 × 10²¹ V/m² where it is small.", "The remaining notes are on the crystal's structure and ground state.", "The magnetic order is undecided, since the lowest states are too close to rank with confidence."]}, "run_times": {"this_property": ["Our DFT code, r²SCAN single point with electric field gradients, 2 runs (8 atoms, spin-polarised): 1.8 min (1,344 k-points) and 4.0 min (3,080 k-points) on 16 vCPUs.", "Our DFT code, r²SCAN single point (8 atoms, 672 k-points, spin-polarised): 59 s on 16 vCPUs (AMD EPYC).", "Together these used 1.8 vCPU-hours."]}}